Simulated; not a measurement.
{"formula": "MnWO4", "space_group": "P2/c", "property": "the optical frequencies, with the atoms that move in each", "method": {"name": "lattice dynamics at Γ, starting from the crystal as relaxed in r²SCAN+U (U = 1.7 eV on Mn and 3 eV on W)", "program": "our DFT code", "run_in": "r²SCAN+U", "as_run": ["Our DFT code calculated the vibrations at Γ from displacements in r²SCAN+U, for the relaxed crystal, in its magnetic order."], "in_general": "The harmonic frequencies at the zone centre of the primitive cell are calculated in the ground state's own method and magnetic order, for a metal or an insulator. They leave out the longitudinal shift, anharmonicity and the rest of the zone, so they can't show that a crystal is stable. Against 15 or more crystals' measurements, r²SCAN's and HSE06's highest frequency was typically 2 or 3% off, more if soft. Our DFT code gives the force constants, or VASP the forces on displaced atoms, from which our own scripts take them. The scripts impose the crystal's symmetry and the acoustic sum rule, and find the modes."}, "notes": ["Our DFT code calculated the vibrations at Γ from displacements in r²SCAN+U, for the relaxed crystal, in its magnetic order."], "values": {"lowest_optical_vibration_at_Γ_in_cm⁻¹": 90, "highest_vibration_at_Γ_without_the_longitudinal_shift_in_cm⁻¹": 872}, "structure": {"cell": {"a": 4.824, "b": 5.771, "c": 5, "beta": 91.1}, "sites": [["Mn", "2e", 0, 0.1816, 0.25], ["W", "2f", 0.5, 0.6799, 0.25], ["O", "4g", 0.2483, 0.1263, 0.6048], ["O", "4g", 0.2898, 0.3969, 0.0578]], "relaxed_in": "r²SCAN+U (U = 1.7 eV on Mn and 3 eV on W)", "starting_structure": "a measured one from the Crystallography Open Database"}, "notes_on_the_results": {"notes": ["Optical vibrations at Γ in cm⁻¹, each with the element that has the largest share of its kinetic energy: 90 (82% W), 131 (52% W), 150 (48% O), 164 (51% Mn), 169 (79% O), 172 (81% Mn), 182 (71% Mn), 197 (73% Mn), 209 (59% Mn), 242 (81% O), 265 (95% O), 270 (83% O), 279 (34% W), 285 (53% O), 297 (86% O), 311 (99% O), 332 (99% O), 341 (86% O), 361 (90% O), 401 (97% O), 418 (99% O), 443 (97% O), 488 (96% O), 506 (98% O), 544 (99% O), 547 (90% O), 657 (95% O), 662 (97% O), 694 (97% O), 755 (89% O), 766 (91% O), 850 (99% O), 872 (96% O). In a polar crystal these are the transverse frequencies.", "Each element's frequency in cm⁻¹, if one of its atoms moved in every primitive cell, all in step, with the other atoms held, as a root mean square over sites and directions: Mn 195, W 253 and O 506. The root mean square of all the frequencies at Γ, with the three acoustic ones as zero, is 433 cm⁻¹."]}, "run_times": {"this_calculation": ["Our DFT code, r²SCAN+U finite-difference Γ-point phonons with their ground state (24 atoms, 75 k-points, spin-polarised): 41 min on 16 vCPUs (Intel Xeon)."]}}